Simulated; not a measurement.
{"film": "amorphous Ga–Zn oxide (Ga:Zn = 2:1)", "defect": "one added H", "series": "Added H atoms in amorphous Ga–Zn oxide (Ga:Zn = 2:1), from site to site", "method": "Plane-wave PAW DFT in our DFT code, at the one k-point (¼, ¼, ¼) and at the film's own fixed lattice. r²SCAN found the structures, with the middle of a smooth cutoff at 330 eV in the searches and then at 540 eV. HSE06, DD-PBE0 and HISS are single points at those structures, at 510 eV. DD-PBE0 has 1/ε∞ = 0.313 of exact exchange, by the film's calculated ε∞, and HISS is a double range-separated hybrid. An even number of electrons was relaxed without spin, and then tested for a lower magnetic state in r²SCAN, but in the hybrids only at saddles with a narrow gap. \"HSE06, relaxed\" is no single point, but has each structure converged again in HSE06. At each charge DFT relaxed starting structures about the site, and for a full shell that stayed there a learned potential proposed more. The lowest form at the site was taken, which needn't be the lowest in the cell. Where hops were searched, it then settled, step by step, into any lower minimum that it reaches with its electrons kept, either over less than 0.2 eV or, if that minimum is no hop away, by a way no higher than its lowest hop. Values are for the settled form unless they say otherwise. H was searched throughout one sphere, of radius 3.5 Å about an O, so its forms lie at different places. At +1 it's a hydroxyl. At −1 it was searched as H⁻ on metal, and separately as a hydroxyl beside two electrons that metals trap within 4.2 Å of the H, and a level takes the lower of those in each method unless it says otherwise. That second search mostly began by drawing two metals together as the O between them made way. It had no learned potential, hops or settling, so how fast its form arises is unknown, and charge 0 wasn't started from it. A hop moves an O or H by over 1.5 Å to another site, or changes what an H is bonded to. It keeps any trapped electrons at every minimum and saddle on its way, and in r²SCAN has a barrier back of at least 0.15 eV. Its barrier is r²SCAN's highest saddle over the start, with no zero-point energy or correction for images. Where it has several, those within 0.1 eV of that one were tested too, and some lower ones, as where its prefactor is large. Its rate adds the waiting time over any of them that lengthens the wait by a quarter or more in some method. An untested one may still be the slowest. A rate is along that one way, and counts no time in any minimum but the start. A hop's end may fall further. A single hop may be undone, so these aren't the activation energies of diffusion. Climbing-image nudged elastic bands (NEBs) ran towards the likeliest neighbouring minima. A saddle was sought at each hump, and any that converged was relaxed down both sides, until saddles, or NEBs with no hump, joined the two ends, or a few rounds had run. The lowest hops found are given, with each sort of end in turn. Rates are from harmonic transition-state theory with quantum modes and no thermal expansion, times Skodje and Truhlar's tunnelling factor for a parabolic barrier. A prefactor is one saddle's rate divided by exp(−barrier/kT), so it includes the zero-point energy, which the barrier leaves out. Every method's rate has r²SCAN's prefactor, in which any other mode within 15 cm⁻¹ of zero counts as 15. The modes are the whole cell's, at the lower cutoff. Structures and charges are r²SCAN's. In, Ga and Zn count as bonded to O within 2.65, 2.35 and 2.5 Å, and to H within 2.45, 2.2 and 2.25. A bond to O is broken or made if it passes that by 0.15 Å on both sides. Coordinates are in Å from the O, the vacant site, the H or the middle of two H.", "film's_making": "The film is modelled by 8 cubic, periodic and stoichiometric cells of 168 atoms, with no surface and no hydrogen of their own. A learned potential cooled each from a melt, at 10 K/ps from 1,900 to 700 K, at no pressure. r²SCAN relaxed the cells to zero pressure, though a cube keeps a shear stress of about 1 GPa, and aged them: it put a vacancy (neutral, and +2) or a proton at each O, or a hydride beside each metal atom, relaxed, undid that and relaxed again, and kept any form that was over 0.04 eV lower with no O–O or metal–metal bond. A wider search can still find lower ones. A sputtered or ALD film isn't made so, and its structure may differ.", "known_errors": "At 34 sites r²SCAN's search was repeated with twice the effort and another seed. Of their 50 lowest barriers, 37 stayed within 0.05 eV. The rest moved by a median of 24%, and three several-fold, mostly as the defect began in another form. At the full cutoff and with opposite finite differences, 12 hops' r²SCAN prefactors moved by 0.08 of a decade (root mean square; 20%), but the harmonic approximation itself wasn't tested. Converged again in cells eight times as large, in r²SCAN at the lower cutoff, 61 barriers moved by 0.10 eV (root mean square; 12% of their mean), and most where the defect rearranges the film widely. Nine more had saddles whose filled level lay over r²SCAN's conduction edge or within 0.3 eV of it, and at least four of those ionised. Even with their electrons kept at the defect, the nine fell by 25% on average (17% in HSE06 at those structures), and two by over 75%. At the same structures, 31 r²SCAN barriers differed in VASP by 0.05 eV (root mean square; 6%). Against the RPA at the same structures, 36 barriers of defects with H were on average 12% lower in r²SCAN, and 7 to 8% in HSE06 and DD-PBE0, while HISS's scattered by 12%. For 24 of bare vacancies, the root mean square difference was 5% in HSE06 and DD-PBE0, 10% in r²SCAN and 14% in HISS. ", "lab_check": "We found no measurement of single hops in a film, or of H⁻'s, so only H⁺'s long-range diffusion was tested. For H⁺ in crystalline In₂O₃, HSE06's diffusivity at 450 °C was 6 times the measured one, within our bar of 30 times, but its activation energy was 44% (0.21 eV) too high, which misses our bar of 25%. In amorphous InGaZnO₄, HSE06's diffusivity (a geometric mean of eight cells) was off from four measured ones by a factor of 12 (from the logarithms' root mean square), within the bar of 30, being about 12 times too low at 100 °C and 19 times too high at 400. Its activation energy was 54% (0.44 eV) over the slope through those four, which misses the bar of 25%, and the other methods' were 46 to 68% over. The search was widened after the first comparison, in which HSE06 had a factor of 14 and 61%. The four are from one study, by way of a later paper's figure, of films rich in H whose ratio we took to be 1:1:1, and don't lie on one line: deuterium's slope up to 200 °C is 0.89 eV, and H's from 300 °C is 1.29. In crystalline ZnO, where we set no bar as measured slopes disagree, HSE06's diffusivity at 300 °C was about 85 times two measured ones, which traps may lower. Models of films' anneals and transistors' drift that were built on like calculations have missed their tests against measurements.", "cell": {"atoms": "Ga48 Zn24 O96", "side_Å": 12.83, "film's_density_g/cm³": 5.08}, "site": "cell 1, site 127, an O that was chosen at random, apart from its cell's others", "charges": [{"charge": "+1", "start": {"hydrogen_is": "a hydroxyl", "hydrogen": [{"nearest_O_Å": 0.985, "next_O_Å": 1.81, "between_those_O_Å": 2.74, "nearest_O's_metals": "Ga at 1.92 Å (4 O), Zn at 2.01 Å (4 O), Zn at 2.18 Å (4 O)", "Bader_charge_e": 0.63}]}, "search": "18 relaxations at neighbouring places, 25 NEBs and 26 saddles", "hops": [{"hop": "the proton moves to another O", "saddles_on_the_way": 1, "H_moves_Å": [1.77], "film's_change": {"furthest_move": "Ga by 0.81 Å", "move_over_0.5_Å": "1 Ga and 1 O", "bonds_broken": "1 Ga–O", "bonds_made": "1 Ga–O"}, "saddle": {"its_unstable_mode_moves_most": "H", "hydrogen": [{"nearest_O_Å": 1.232, "next_O_Å": 1.26, "between_those_O_Å": 2.48, "nearest_O's_metals": "Ga at 1.89 Å (4 O), Zn at 2.01 Å (4 O), Zn at 2.10 Å (4 O)", "Bader_charge_e": 0.62}], "atoms_within_3.5_Å_of_the_moving_H_xyz": "H 0.00 0.00 0.00; O 0.72 -0.43 0.91; O -0.89 0.54 -0.71; Ga -0.03 0.59 2.30; O 1.55 1.64 -0.88; Zn -0.50 -2.09 1.30; O -0.89 2.01 1.40; Ga 0.11 2.60 -0.10; Ga -1.21 -0.23 -2.36; Zn -2.42 1.12 0.32; O -0.47 -2.62 -0.60; O 0.55 -0.66 -2.65; O -1.32 -0.73 2.47; Ga 0.93 -2.27 -1.73; Zn 2.59 -0.89 1.48; Ga 1.60 0.91 -2.56; O 2.64 -1.85 -1.25", "imaginary_wavenumber_cm⁻¹": 1077}, "end": {"hydrogen_is": "a hydroxyl", "hydrogen": [{"nearest_O_Å": 0.97, "next_O_Å": 2.27, "between_those_O_Å": 3.21, "nearest_O's_metals": "Zn at 1.93 Å (4 O), Ga at 2.06 Å (5 O)", "Bader_charge_e": 0.58}]}, "end_over_the_start_eV": {"r²SCAN": 0.13, "HSE06": 0.17, "DD-PBE0": 0.2, "HISS": 0.23, "HSE06, relaxed": 0.17}, "barrier_eV": {"r²SCAN": 0.54, "HSE06": 0.57, "DD-PBE0": 0.61, "HISS": 0.67, "HSE06, relaxed": 0.57}, "barrier's_range_across_methods": {"eV": 0.12, "percent_of_their_mean": 21}, "zero-point_change_eV": -0.14, "rates": {"100 °C": {"prefactor_THz": 700.0, "log10_of_the_rate_per_second": {"r²SCAN": 7.5, "HSE06": 7.2, "DD-PBE0": 6.7, "HISS": 5.8, "HSE06, relaxed": 7.2}, "range_in_decades": 1.7, "H's_rate_over_D's": 5.6}, "250 °C": {"prefactor_THz": 160.0, "log10_of_the_rate_per_second": {"r²SCAN": 9.0, "HSE06": 8.7, "DD-PBE0": 8.4, "HISS": 7.8, "HSE06, relaxed": 8.7}, "range_in_decades": 1.2, "H's_rate_over_D's": 3.2}, "400 °C": {"prefactor_THz": 78.0, "log10_of_the_rate_per_second": {"r²SCAN": 9.8, "HSE06": 9.6, "DD-PBE0": 9.4, "HISS": 8.9, "HSE06, relaxed": 9.6}, "range_in_decades": 0.9, "H's_rate_over_D's": 2.5}}}, {"hop": "the proton moves to another O", "saddles_on_the_way": 2, "H_moves_Å": [3.06], "film's_change": {"furthest_move": "Zn by 1.07 Å", "move_over_0.5_Å": "1 Zn", "bonds_broken": "1 Zn–O", "bonds_made": "1 Zn–O"}, "saddle": {"its_unstable_mode_moves_most": "Zn", "hydrogen": [{"nearest_O_Å": 1.028, "next_O_Å": 1.51, "between_those_O_Å": 2.5, "nearest_O's_metals": "Ga at 1.89 Å (4 O), Zn at 1.99 Å (5 O), Zn at 2.13 Å (4 O)", "Bader_charge_e": 0.62}], "atoms_within_3.5_Å_of_the_moving_H_xyz": "H 0.00 0.00 0.00; O -0.45 0.34 -0.86; O 1.04 -0.61 0.90; Zn 1.49 0.29 -1.32; Ga -1.56 1.67 -0.10; Ga -0.15 -2.06 1.18; Zn -2.01 -1.10 -1.03; O 1.67 2.15 -0.82; O -1.13 -2.59 -0.28; O -0.56 2.55 1.16; O -1.49 -1.18 2.17; O -2.87 0.35 -0.03; Ga 1.23 2.85 0.83; O 2.71 -1.18 -1.33; Ga 2.62 -1.30 1.61", "imaginary_wavenumber_cm⁻¹": 76}, "end": {"hydrogen_is": "a hydroxyl", "hydrogen": [{"nearest_O_Å": 0.979, "next_O_Å": 1.82, "between_those_O_Å": 2.74, "nearest_O's_metals": "Ga at 1.92 Å (5 O), Ga at 1.97 Å (5 O)", "Bader_charge_e": 0.61}]}, "end_over_the_start_eV": {"r²SCAN": 0.56, "HSE06": 0.57, "DD-PBE0": 0.59, "HISS": 0.62, "HSE06, relaxed": 0.57}, "barrier_eV": {"r²SCAN": 0.98, "HSE06": 1.0, "DD-PBE0": 1.03, "HISS": 1.08, "HSE06, relaxed": 1.0}, "barrier's_range_across_methods": {"eV": 0.1, "percent_of_their_mean": 10}, "zero-point_change_eV": -0.04, "other_saddles_that_slow_it": [{"over_r²SCAN's_highest_eV": {"r²SCAN": -0.03, "HSE06": -0.02, "DD-PBE0": -0.04, "HISS": -0.07}, "imaginary_wavenumber_cm⁻¹": 113, "zero-point_change_eV": -0.01, "prefactor_THz": {"100 °C": 3.9, "250 °C": 4.1, "400 °C": 4.2}}], "rates": {"100 °C": {"prefactor_THz": 7.0, "log10_of_the_rate_per_second": {"r²SCAN": -0.6, "HSE06": -0.9, "DD-PBE0": -1.2, "HISS": -1.9, "HSE06, relaxed": -0.9}, "range_in_decades": 1.3, "H's_rate_over_D's": 1.1}, "250 °C": {"prefactor_THz": 5.4, "log10_of_the_rate_per_second": {"r²SCAN": 3.1, "HSE06": 2.9, "DD-PBE0": 2.7, "HISS": 2.2, "HSE06, relaxed": 2.9}, "range_in_decades": 0.9, "H's_rate_over_D's": 1.1}, "400 °C": {"prefactor_THz": 4.6, "log10_of_the_rate_per_second": {"r²SCAN": 5.1, "HSE06": 4.9, "DD-PBE0": 4.8, "HISS": 4.4, "HSE06, relaxed": 4.9}, "range_in_decades": 0.7, "H's_rate_over_D's": 1.1}}, "notes": ["Its rates, and H's over D's (in r²SCAN), count the other saddle given too, while the barrier and the prefactor beside them are those of r²SCAN's highest alone. A height over it is from single points at both saddles, as the search left them, with spin tested only at a narrow gap. Relaxed HSE06 takes HSE06's."]}, {"hop": "the proton moves to another O", "saddles_on_the_way": 2, "at_the_highest": "H turns on its O", "H_moves_Å": [3.64], "film's_change": {"furthest_move": "O by 0.51 Å", "move_over_0.5_Å": "1 O", "bonds_broken": "1 Ga–O"}, "saddle": {"its_unstable_mode_moves_most": "H", "hydrogen": [{"nearest_O_Å": 0.96, "next_O_Å": 2.61, "between_those_O_Å": 3.01, "nearest_O's_metals": "Ga at 1.88 Å (4 O), Ga at 1.92 Å (4 O)", "Bader_charge_e": 0.57}], "atoms_within_3.5_Å_of_the_moving_H_xyz": "H 0.00 0.00 0.00; O -0.37 0.87 0.19; Ga -0.71 1.93 -1.37; Zn -1.06 -2.23 0.15; Ga -0.81 1.36 1.95; O 2.59 0.26 0.23; Zn 2.04 -1.65 -0.21; O -2.43 -1.08 -0.38; O 1.00 2.04 -1.80; O 0.64 -2.98 -0.36; O 0.42 0.55 3.00; Zn 2.12 0.01 2.25; O -0.89 -2.26 2.09; O -1.93 1.06 -2.42; Ga 2.58 1.92 -0.68; O 2.12 -1.89 1.87; O -2.58 0.96 2.09; Ga -3.39 0.00 0.72; O 1.70 -1.30 -2.75", "imaginary_wavenumber_cm⁻¹": 408}, "end": {"hydrogen_is": "a hydroxyl", "hydrogen": [{"nearest_O_Å": 1.064, "next_O_Å": 1.42, "between_those_O_Å": 2.48, "nearest_O's_metals": "Ga at 1.92 Å (4 O), Ga at 1.96 Å (4 O), Zn at 2.21 Å (4 O)", "Bader_charge_e": 0.63}]}, "end_over_the_start_eV": {"r²SCAN": 0.59, "HSE06": 0.6, "DD-PBE0": 0.62, "HISS": 0.63, "HSE06, relaxed": 0.6}, "barrier_eV": {"r²SCAN": 1.09, "HSE06": 1.14, "DD-PBE0": 1.15, "HISS": 1.17, "HSE06, relaxed": 1.14}, "barrier's_range_across_methods": {"eV": 0.08, "percent_of_their_mean": 7}, "zero-point_change_eV": -0.03, "rates": {"100 °C": {"prefactor_THz": 27.0, "log10_of_the_rate_per_second": {"r²SCAN": -1.3, "HSE06": -1.9, "DD-PBE0": -2.0, "HISS": -2.4, "HSE06, relaxed": -1.9}, "range_in_decades": 1.0, "H's_rate_over_D's": 1.4}, "250 °C": {"prefactor_THz": 27.0, "log10_of_the_rate_per_second": {"r²SCAN": 2.9, "HSE06": 2.5, "DD-PBE0": 2.4, "HISS": 2.2, "HSE06, relaxed": 2.5}, "range_in_decades": 0.7, "H's_rate_over_D's": 1.3}, "400 °C": {"prefactor_THz": 28.0, "log10_of_the_rate_per_second": {"r²SCAN": 5.3, "HSE06": 4.9, "DD-PBE0": 4.9, "HISS": 4.7, "HSE06, relaxed": 4.9}, "range_in_decades": 0.6, "H's_rate_over_D's": 1.3}}}]}, {"charge": "−1", "start": {"hydrogen_is": "H on metal", "hydrogen": [{"nearest_O_Å": 2.748, "its_metals": "Ga at 1.60 Å (3 O), Zn at 1.80 Å (3 O)", "Bader_charge_e": -0.43}]}, "search": "41 relaxations at neighbouring places, 18 NEBs and 23 saddles", "ionising": "It can give electrons to the conduction band, as it becomes a hydroxyl. In r²SCAN the lowest such way found has its top 2.06 eV over the start. That is only an upper bound, and has no rate, since the band lies well over its true edge at this k-point.", "hops": [{"hop": "H moves among the metals", "saddles_on_the_way": 3, "H_moves_Å": [4.31], "film's_change": {"furthest_move": "O by 1.31 Å", "move_over_0.5_Å": "2 O and 1 Ga", "bonds_broken": "2 Ga–O and 1 Zn–O", "bonds_made": "1 Ga–O and 2 Zn–O"}, "saddle": {"its_unstable_mode_moves_most": "H", "hydrogen": [{"nearest_O_Å": 2.306, "its_metals": "Ga at 1.81 Å (4 O), Ga at 2.04 Å (4 O)", "Bader_charge_e": -0.52}], "atoms_within_3.5_Å_of_the_moving_H_xyz": "H 0.00 0.00 0.00; Ga -0.77 -0.52 1.55; Ga 0.03 1.99 0.41; O -1.64 1.12 1.17; Ga 2.23 0.08 1.09; O 0.91 -0.36 2.28; O 1.86 1.66 0.17; O 0.83 0.47 -2.36; Ga 1.79 -0.97 -1.80; O 2.43 -1.26 -0.13; O -1.63 -2.06 1.09; Ga -2.53 1.55 -0.48; O -1.12 2.71 -0.88; Zn -0.89 0.44 -3.15; O -2.57 0.63 -2.08", "imaginary_wavenumber_cm⁻¹": 204}, "end": {"hydrogen_is": "H on metal", "hydrogen": [{"nearest_O_Å": 2.6, "its_metals": "Ga at 1.57 Å (3 O), Ga at 2.05 Å (4 O)", "Bader_charge_e": -0.43}]}, "end_over_the_start_eV": {"r²SCAN": 0.12, "HSE06": 0.13, "DD-PBE0": 0.14, "HISS": 0.11, "HSE06, relaxed": 0.13}, "barrier_eV": {"r²SCAN": 1.05, "HSE06": 1.04, "DD-PBE0": 1.07, "HISS": 1.13, "HSE06, relaxed": 1.04}, "barrier's_range_across_methods": {"eV": 0.1, "percent_of_their_mean": 9}, "zero-point_change_eV": -0.06, "rates": {"100 °C": {"prefactor_THz": 38.0, "log10_of_the_rate_per_second": {"r²SCAN": -0.6, "HSE06": -0.4, "DD-PBE0": -0.8, "HISS": -1.7, "HSE06, relaxed": -0.4}, "range_in_decades": 1.3, "H's_rate_over_D's": 1.4}, "250 °C": {"prefactor_THz": 27.0, "log10_of_the_rate_per_second": {"r²SCAN": 3.3, "HSE06": 3.4, "DD-PBE0": 3.1, "HISS": 2.5, "HSE06, relaxed": 3.4}, "range_in_decades": 1.0, "H's_rate_over_D's": 1.3}, "400 °C": {"prefactor_THz": 22.0, "log10_of_the_rate_per_second": {"r²SCAN": 5.5, "HSE06": 5.6, "DD-PBE0": 5.4, "HISS": 4.9, "HSE06, relaxed": 5.6}, "range_in_decades": 0.7, "H's_rate_over_D's": 1.2}}}, {"hop": "from H on metal to a hydroxyl", "saddles_on_the_way": 1, "H_moves_Å": [1.2], "film's_change": {"furthest_move": "O by 0.65 Å", "move_over_0.5_Å": "1 O", "bonds_broken": "1 Ga–O"}, "saddle": {"its_unstable_mode_moves_most": "H", "hydrogen": [{"nearest_O_Å": 1.331, "next_O_Å": 2.59, "between_those_O_Å": 2.82, "nearest_O's_metals": "Ga at 1.85 Å (4 O), Ga at 1.87 Å (4 O)", "its_metals": "Ga at 1.77 Å (3 O), Zn at 2.05 Å (3 O)", "Bader_charge_e": 0.08}], "atoms_within_3.5_Å_of_the_moving_H_xyz": "H 0.00 0.00 0.00; O -0.54 -1.04 -0.64; Ga 1.18 1.02 -0.82; Zn 0.07 1.58 1.31; Ga 0.24 -2.42 0.31; Ga -1.27 -0.13 -2.10; O 0.04 1.14 -2.33; O -1.57 0.95 2.13; O -2.53 0.78 -1.01; O 1.96 -2.00 0.66; O -0.51 -2.13 2.03; O 2.80 0.16 -1.26; Ga -1.76 -0.81 2.43; O -0.82 3.17 0.48; O 2.03 2.62 -0.80; Ga -2.23 2.60 -0.58", "imaginary_wavenumber_cm⁻¹": 1162}, "end": {"hydrogen_is": "a hydroxyl", "hydrogen": [{"nearest_O_Å": 1.01, "next_O_Å": 2.63, "between_those_O_Å": 2.72, "nearest_O's_metals": "Ga at 1.91 Å (4 O), Ga at 1.94 Å (4 O)", "Bader_charge_e": 0.49}], "trapped_electrons": {"of_the_highest_filled_level": "Ga with 3 O has 19% (and gains 0.76 e), Zn with 3 O has 17% (and gains 0.39 e)", "closest_of_those_metals": "Ga–Zn at 2.38 Å, against 3.19 in the perfect film"}}, "end_over_the_start_eV": {"r²SCAN": 0.96, "HSE06": 0.96, "DD-PBE0": 1.02, "HISS": 1.12, "HSE06, relaxed": 0.96}, "barrier_eV": {"r²SCAN": 1.23, "HSE06": 1.28, "DD-PBE0": 1.35, "HISS": 1.45, "HSE06, relaxed": 1.28}, "barrier's_range_across_methods": {"eV": 0.22, "percent_of_their_mean": 17}, "zero-point_change_eV": -0.07, "rates": {"100 °C": {"prefactor_THz": 77.0, "log10_of_the_rate_per_second": {"r²SCAN": -2.7, "HSE06": -3.4, "DD-PBE0": -4.3, "HISS": -5.7, "HSE06, relaxed": -3.4}, "range_in_decades": 3.0, "H's_rate_over_D's": 3.0}, "250 °C": {"prefactor_THz": 32.0, "log10_of_the_rate_per_second": {"r²SCAN": 1.7, "HSE06": 1.2, "DD-PBE0": 0.5, "HISS": -0.5, "HSE06, relaxed": 1.2}, "range_in_decades": 2.1, "H's_rate_over_D's": 2.1}, "400 °C": {"prefactor_THz": 22.0, "log10_of_the_rate_per_second": {"r²SCAN": 4.2, "HSE06": 3.8, "DD-PBE0": 3.3, "HISS": 2.5, "HSE06, relaxed": 3.8}, "range_in_decades": 1.7, "H's_rate_over_D's": 1.8}}}]}], "note_on_the_runs": "A run of rough relaxations has up to four, with the time of all and the steps of the longest.", "run_times": ["rough r²SCAN relaxations of a search, in our DFT code, 17 runs (169 atoms): 307 to 1,214 s each on 4 vCPUs (AMD EPYC, Intel Xeon).", "rough r²SCAN bands, with their saddles and descents, in our DFT code, 43 runs (169 atoms): 341 to 8,174 s each on 4 vCPUs (AMD EPYC, Intel Xeon).", "r²SCAN saddle search and single point, in our DFT code, 6 runs (169 atoms): 223 to 777 s each on 8 vCPUs (AMD EPYC, Intel Xeon).", "single points in HSE06, DD-PBE0, HISS, with the search for lower states, in our DFT code, 6 runs (169 atoms): 37 to 51 s each on one H100.", "HSE06 saddle search and single point, in our DFT code, 4 runs (169 atoms): 24 to 25 s each on one H100.", "r²SCAN relaxation and single point, in our DFT code, 5 runs (169 atoms): 228 to 574 s each on 8 vCPUs (Intel Xeon).", "HSE06 relaxation and single point, in our DFT code, 2 runs (169 atoms): 21 to 22 s each on one H100.", "the whole cell's rough r²SCAN force constants, by finite differences, in our DFT code, 8 runs (169 atoms): 161 to 263 s each on one H100.", "HSE06 relaxation and single point, in our DFT code, 3 runs (169 atoms): 341 to 1,226 s each on 16 vCPUs (AMD EPYC 9R45, Intel Xeon 6975P-C, Intel Xeon Platinum 8259CL).", "HSE06 saddle search and single point, in our DFT code (169 atoms): 1,021 s on 16 vCPUs (Intel Xeon 6975P-C).", "single points in HSE06, DD-PBE0, HISS, with the search for lower states, in our DFT code, 4 runs (169 atoms): 1,033 to 1,100 s each on 16 vCPUs (Intel Xeon 6975P-C).", "single points in r²SCAN, HSE06, DD-PBE0, HISS, with the search for lower states, in our DFT code, 2 runs (169 atoms): 41 to 42 s each on one H100."]}